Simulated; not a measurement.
{"formula": "Ti3VTe8", "space_group": "R-3m", "property": "band gap", "method": {"name": "HSE06, without phonons or spin–orbit coupling", "program": "dft", "known_error": "In our tests HSE06 left no gap in two magnets that are measured to have one of about 1 eV or more."}, "notes": ["The calculation keeps the crystal's symmetry, so it could miss a gap that needs orbitals or charges to order, or atoms to pair.", "The remaining notes are on the crystal's structure and ground state.", "r²SCAN+rVV10 can give a metal moments that are too large, or that the real one lacks, and can choose the wrong order."], "caution": "The crystal's structure or ground state is in some doubt; see the notes after the results.", "structure": {"cell": {"a": 7.47, "c": 20.783}, "sites": [["Ti", "9d", 0.5, 0, 0.5], ["V", "3b", 0, 0, 0.5], ["Te", "6c", 0, 0, 0.2499], ["Te", "18h", 0.1658, 0.8342, 0.5824]], "relaxed_in": "r²SCAN+rVV10", "starting_structure": "a calculated one from the Alexandria database"}, "values": {"band_gap_eV": 0.0}, "ground_state": {"method": "r²SCAN+rVV10", "program": "dft", "energy_above_hull_meV_per_atom": 37, "band_gap_eV": 0.0, "band_gap_with_spin_orbit_eV": 0.0, "magnetic_order": "ferromagnetic", "kind_of_order_is_decided_in_this_method": false}, "notes_on_the_results": {"notes": ["Neither spin has a gap at the Fermi level in HSE06.", "The remaining notes are on the crystal's structure and ground state.", "The crystal's relaxation began in space group C2/m with 12 atoms in the primitive cell, and ended within 0.03 Å of the higher symmetry of space group R-3m.", "The magnetic order is undecided, since the lowest states are too close to rank with confidence."]}, "run_times": {"this_property": ["HSE06 single point with band energies (12 atoms, 48 k-points, bands at 11 k-points, spin-polarised): 2.6 min on 16 vCPUs (AMD EPYC).", "HSE06 single point with band energies (12 atoms, 48 k-points, bands at 11 k-points, spin-polarised): 86 s on 32 vCPUs (AMD EPYC).", "PBEsol+U single point, 6 runs (12 atoms, 2×2×2 k-mesh, spin-polarised): 10 to 20 s each on 4 vCPUs, summing to 88 s.", "PBEsol+U search for the lowest filling of the orbitals (12 atoms, 2×2×2 k-mesh, spin-polarised, light settings): 14 s on 4 vCPUs (Intel Xeon).", "Together these used 95 vCPU-minutes."]}}